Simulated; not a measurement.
{"material": "amorphous SiO₂/largely crystalline HfO₂ with an oxide layer of 75% Sn and 25% Ge", "family": "dipole layers between amorphous silica and largely crystalline hafnia", "design": {"dopant": "Sn", "codopant": "Ge", "share": 25}, "added_cations_1e14_per_cm2": {"Ge": 1.81, "Sn": 5.44}, "method": "Learned potentials made this structure. NEP89 quenched the two films, and PET-MAD relaxed them, and then, with every mass set to 25 u, melted the middle of the stack at 5000 K, held it at 3200 K for 4.5 ps, cooled it to 1400 K in 9 ps and then to 100 K, and relaxed it. r²SCAN at 500 eV (PAW, Γ point, dipole correction) then relaxed it for up to 12 steps, towards 0.12 eV/Å. Atoms tagged 0 stayed where the potentials put them, and those tagged 2 moved as one body. The undoped stacks' and crystalline oxides' values were calculated beforehand in the DFT code, with the same PAW files. A threshold shift is the vacuum step of a blank, which is the same stack with a layer of HfO₂, less this stack's.", "check_against_measurements": "This method missed its check: for six elements, differences between mean shifts were 0.32 V off, where 0.25 was allowed and predicting no change gives 0.44. That supports a large change's direction, and not its size. The other quantities are unchecked. No measured shift was compared for Ge. No measured shift was compared for Sn.", "limits": "There is no silicon channel, gate metal or fixed charge, and the layer was put at the interface by hand. The potentials have no explicit long-range electrostatics. PET-MAD's energies favour large dipoles more than r²SCAN's do, so it probably exaggerates differences between layers. The slab's free faces can set its gap. The melt's height is fixed by an assumed volume for each oxide, which the added thickness mostly repeats.", "note": "This is one small glass. Its step scatters from glass to glass by 0.6 to 1.2 V, depending on the layer, so only the mean of many is a prediction. A state's shares are as the DFT code divides it among the atoms, and another division would give other shares.", "zero_of_the_shifts": "The blank only adds HfO₂ to HfO₂, which should shift nothing, yet its vacuum step lies 0.26 ± 0.05 V from that of the stack with no layer, for an unknown cause. So the zero of these shifts is unsure by about that much, and those from the blank were mostly more negative than the measured ones.", "threshold_shift_of_all_cells_V": {"mean": 0.03, "standard_error": 0.074, "cells": 123, "mean_from_the_stack_with_no_layer": 0.295}, "r2SCAN": {"vacuum_step_hafnia_less_silica_eV": -2.178, "slab_gap_eV": 3.112, "highest_filled_state_shares": {"O": 0.96, "Si": 0.01, "Hf": 0.0, "Sn": 0.02, "Ge": 0.01}, "lowest_empty_state_shares": {"O": 0.58, "Si": 0.02, "Hf": 0.06, "Sn": 0.28, "Ge": 0.06}, "threshold_shift_V": 1.212, "largest_force_left_eV_per_angstrom": 0.089, "dopants": {"Ge": {"effective_coordination_number": 3.93, "oxygen_bond_angstrom": 1.771, "share_of_its_oxygens_on_Si": 0.38, "share_of_its_oxygens_on_Hf": 0.38}, "Sn": {"effective_coordination_number": 4.64, "oxygen_bond_angstrom": 2.007, "share_of_its_oxygens_on_Si": 0.43, "share_of_its_oxygens_on_Hf": 0.48}}, "Si_O_Si_bridges": 41, "oxygens_on_one_Si": 14, "O_O_bonds": 0}, "HSE06_on_that_structure": {"vacuum_step_hafnia_less_silica_eV": -2.31, "slab_gap_eV": 4.25}, "structure_from_the_learned_potentials": {"cell_angstrom": [10.5, 10.5, 29.0], "elements": "O Si Si Si O O O Si O O O O O O O Si O O Si Si O O Si O O Si O O Si O Si O Si O Si O O O Si O O O O O Si Si O O O Si O O O O Si O O Si O O O O O Si O Si O Si Si Si O O O O Hf O O O Hf Hf O Hf O Hf Hf O O Hf O O O O Hf O O O O Hf Hf O O O Hf O O Hf O O O O Hf O Hf Hf O O Hf Hf Hf O O O O O O O O O Hf O O Hf Hf Hf Hf O O O O Hf O O O O O Sn O O O O O O O Sn Ge O Ge Sn Sn O O O O O O Sn Sn O", "tags": "000101011001010100111011011100010111100000010000100101010111101011000101121212111112222212121112122222221121222112121211212212111121221211222111111111111111111111111111", "positions_angstrom": [[7.743, 0.365, 5.436], [9.655, 6.299, 8.055], [7.18, 1.645, 6.311], [8.89, 6.747, 11.061], [1.966, 5.513, 5.638], [2.862, 3.992, 9.62], [10.245, 7.582, 7.27], [2.417, 9.366, 10.194], [3.235, 9.686, 13.288], [6.762, 8.245, 5.242], [7.498, 1.3, 7.889], [2.206, 0.435, 10.616], [8.402, 5.485, 7.404], [9.438, 8.137, 11.678], [0.429, 5.288, 7.977], [10.389, 9.384, 11.428], [3.124, 0.401, 6.663], [3.268, 7.054, 7.401], [0.711, 3.75, 15.264], [3.55, 5.105, 10.625], [7.293, 6.786, 11.368], [9.973, 4.476, 5.685], [6.776, 7.65, 12.661], [4.79, 0.057, 15.385], [5.882, 6.712, 7.229], [7.756, 2.386, 13.121], [2.628, 7.816, 16.44], [7.167, 10.087, 10.008], [1.796, 0.036, 7.533], [5.55, 1.588, 6.112], [4.544, 6.226, 7.987], [10.152, 10.367, 10.133], [3.195, 3.532, 8.079], [9.156, 6.76, 9.482], [5.107, 3.825, 13.183], [0.492, 6.804, 14.196], [7.576, 1.236, 12.003], [1.057, 1.199, 8.427], [6.973, 10.341, 8.438], [4.412, 6.795, 5.102], [4.245, 4.676, 7.605], [9.366, 8.758, 5.25], [4.045, 2.17, 8.188], [4.448, 4.404, 11.789], [7.913, 9.271, 5.831], [8.308, 4.665, 6.007], [7.144, 5.593, 5.203], [2.264, 9.379, 8.578], [4.383, 2.473, 13.712], [2.872, 6.86, 5.823], [5.365, 10.351, 8.08], [4.424, 6.137, 9.638], [7.734, 9.245, 7.48], [3.793, 8.775, 10.735], [6.051, 6.814, 5.617], [0.434, 2.27, 10.954], [7.751, 3.126, 5.981], [6.852, 10.381, 11.585], [1.268, 8.592, 11.047], [6.052, 9.427, 18.058], [1.624, 1.625, 13.585], [1.903, 3.441, 7.067], [9.704, 5.528, 11.723], [0.908, 4.65, 6.544], [2.347, 5.899, 11.394], [4.328, 9.198, 12.216], [0.64, 10.018, 6.561], [0.274, 8.526, 6.07], [4.538, 0.976, 7.23], [0.81, 1.034, 9.996], [1.712, 7.989, 5.432], [7.346, 9.174, 12.531], [7.174, 4.293, 16.506], [2.222, 5.852, 22.076], [10.045, 2.477, 19.713], [10.195, 2.356, 21.87], [10.087, 8.896, 15.734], [2.223, 9.352, 22.079], [4.882, 2.283, 19.757], [4.616, 5.774, 19.753], [5.626, 7.472, 16.396], [10.149, 5.828, 19.77], [3.597, 2.209, 18.099], [3.689, 9.351, 23.477], [6.353, 0.608, 22.375], [7.468, 2.359, 22.077], [4.941, 5.857, 21.893], [6.353, 7.606, 22.375], [1.885, 3.963, 16.327], [4.984, 0.605, 23.849], [3.581, 9.633, 18.082], [7.799, 4.108, 23.893], [10.12, 9.504, 19.752], [6.101, 4.108, 20.278], [0.962, 4.23, 19.926], [7.466, 9.357, 22.08], [3.26, 5.58, 18.082], [3.689, 2.35, 23.477], [8.946, 2.356, 23.457], [10.238, 7.606, 23.824], [7.797, 0.609, 23.892], [10.194, 5.855, 21.87], [3.688, 5.851, 23.475], [4.94, 9.356, 21.894], [0.471, 7.655, 20.23], [2.283, 0.62, 18.524], [2.541, 7.6, 23.893], [0.97, 2.209, 18.275], [2.541, 4.101, 23.893], [4.984, 7.602, 23.85], [1.109, 0.601, 22.358], [5.981, 5.755, 18.305], [10.109, 6.971, 15.908], [1.109, 4.101, 22.355], [6.141, 0.453, 20.207], [2.54, 0.601, 23.898], [7.429, 4.279, 18.723], [8.946, 5.855, 23.457], [2.327, 3.757, 18.257], [9.872, 4.65, 15.657], [10.239, 4.103, 23.826], [0.662, 9.864, 18.073], [10.236, 0.606, 23.825], [4.984, 4.105, 23.851], [5.958, 7.636, 20.127], [4.942, 2.358, 21.894], [8.901, 0.792, 19.78], [7.349, 6.897, 13.953], [4.752, 9.372, 19.758], [10.46, 2.226, 15.508], [2.223, 2.35, 22.079], [7.076, 7.558, 18.1], [1.108, 7.602, 22.355], [8.944, 9.355, 23.457], [7.444, 0.434, 18.442], [7.468, 5.856, 22.078], [1.205, 4.076, 13.762], [8.902, 4.105, 20.224], [7.799, 7.606, 23.892], [6.353, 4.107, 22.376], [10.194, 9.356, 21.87], [8.716, 0.794, 16.877], [0.932, 0.603, 20.26], [8.447, 8.972, 18.774], [5.271, 10.49, 11.879], [6.51, 5.882, 15.41], [9.03, 3.183, 18.006], [6.701, 3.571, 12.799], [5.159, 7.882, 12.732], [8.406, 6.196, 18.959], [8.142, 6.889, 16.459], [5.102, 4.976, 14.355], [3.617, 0.61, 20.096], [0.904, 5.668, 12.673], [2.377, 7.098, 18.005], [9.36, 2.738, 13.04], [0.212, 1.683, 12.621], [8.58, 2.863, 16.068], [3.292, 0.923, 14.33], [10.307, 10.432, 12.677], [0.655, 6.533, 17.845], [7.525, 1.973, 14.67], [3.344, 7.557, 19.508], [3.66, 3.964, 19.923], [6.504, 2.289, 18.445], [0.107, 0.196, 16.229], [4.284, 8.961, 16.324], [2.115, 0.487, 16.127]]}, "structure_after_r2SCAN": {"cell_angstrom": [10.5, 10.5, 29.0], "elements": "O Si Si Si O O O Si O O O O O O O Si O O Si Si O O Si O O Si O O Si O Si O Si O Si O O O Si O O O O O Si Si O O O Si O O O O Si O O Si O O O O O Si O Si O Si Si Si O O O O Hf O O O Hf Hf O Hf O Hf Hf O O Hf O O O O Hf O O O O Hf Hf O O O Hf O O Hf O O O O Hf O Hf Hf O O Hf Hf Hf O O O O O O O O O Hf O O Hf Hf Hf Hf O O O O Hf O O O O O Sn O O O O O O O Sn Ge O Ge Sn Sn O O O O O O Sn Sn O", "tags": "000101011001010100111011011100010111100000010000100101010111101011000101121212111112222212121112122222221121222112121211212212111121221211222111111111111111111111111111", "positions_angstrom": [[7.743, 0.365, 5.436], [9.655, 6.299, 8.055], [7.18, 1.645, 6.311], [8.876, 6.819, 11.039], [1.966, 5.513, 5.638], [2.898, 3.999, 9.628], [10.245, 7.582, 7.27], [2.419, 9.387, 10.2], [3.294, 9.777, 13.323], [6.762, 8.245, 5.242], [7.498, 1.3, 7.889], [2.2, 0.46, 10.609], [8.402, 5.485, 7.404], [9.445, 8.19, 11.69], [0.429, 5.288, 7.977], [10.394, 9.443, 11.462], [3.124, 0.401, 6.663], [3.268, 7.054, 7.401], [0.87, 3.989, 15.114], [3.565, 5.167, 10.581], [7.276, 6.929, 11.303], [9.973, 4.476, 5.685], [6.832, 7.792, 12.618], [4.961, 0.318, 15.216], [5.882, 6.712, 7.229], [7.796, 2.547, 13.054], [2.815, 8.069, 16.25], [7.179, 10.138, 10.012], [1.796, 0.036, 7.533], [5.55, 1.588, 6.112], [4.544, 6.226, 7.987], [10.153, 10.387, 10.145], [3.195, 3.532, 8.079], [9.175, 6.802, 9.474], [5.189, 4.022, 13.146], [0.647, 7.015, 14.043], [7.572, 1.374, 11.971], [1.057, 1.199, 8.427], [6.973, 10.341, 8.438], [4.412, 6.795, 5.102], [4.245, 4.676, 7.605], [9.366, 8.758, 5.25], [4.045, 2.17, 8.188], [4.468, 4.572, 11.789], [7.913, 9.271, 5.831], [8.308, 4.665, 6.007], [7.144, 5.593, 5.203], [2.264, 9.379, 8.578], [4.46, 2.68, 13.673], [2.872, 6.86, 5.823], [5.365, 10.351, 8.08], [4.465, 6.176, 9.621], [7.734, 9.245, 7.48], [3.802, 8.828, 10.762], [6.051, 6.814, 5.617], [0.416, 2.321, 10.881], [7.751, 3.126, 5.981], [6.866, 10.506, 11.566], [1.279, 8.642, 11.099], [6.273, 9.727, 17.895], [1.706, 1.737, 13.434], [1.903, 3.441, 7.067], [9.667, 5.597, 11.731], [0.908, 4.65, 6.544], [2.347, 6.018, 11.243], [4.359, 9.29, 12.217], [0.64, 10.018, 6.561], [0.274, 8.526, 6.07], [4.538, 0.976, 7.23], [0.805, 1.052, 9.983], [1.712, 7.989, 5.432], [7.386, 9.321, 12.524], [7.383, 4.543, 16.39], [2.433, 6.153, 21.897], [10.273, 2.759, 19.535], [10.406, 2.658, 21.69], [10.286, 9.118, 15.606], [2.434, 9.653, 21.9], [5.086, 2.573, 19.569], [4.828, 6.062, 19.572], [5.79, 7.745, 16.27], [10.364, 6.121, 19.596], [3.81, 2.496, 17.911], [3.899, 9.652, 23.297], [6.564, 0.909, 22.196], [7.679, 2.66, 21.898], [5.151, 6.158, 21.713], [6.564, 7.907, 22.196], [2.049, 4.267, 16.156], [5.194, 0.906, 23.67], [3.796, 9.9, 17.89], [8.009, 4.409, 23.714], [10.331, 9.797, 19.58], [6.314, 4.41, 20.106], [1.183, 4.526, 19.746], [7.676, 9.658, 21.901], [3.468, 5.87, 17.909], [3.899, 2.652, 23.298], [9.156, 2.657, 23.278], [10.448, 7.907, 23.645], [8.008, 0.91, 23.713], [10.404, 6.156, 21.69], [3.898, 6.152, 23.295], [5.151, 9.658, 21.714], [0.695, 7.949, 20.055], [2.5, 0.903, 18.329], [2.751, 7.902, 23.714], [1.193, 2.497, 18.106], [2.751, 4.402, 23.713], [5.194, 7.904, 23.671], [1.319, 0.902, 22.178], [6.192, 6.031, 18.124], [10.269, 7.192, 15.754], [1.319, 4.402, 22.176], [6.359, 0.742, 20.041], [2.751, 0.902, 23.718], [7.655, 4.565, 18.571], [9.156, 6.156, 23.278], [2.544, 4.04, 18.068], [10.025, 4.884, 15.497], [10.449, 4.404, 23.646], [0.861, 10.15, 17.903], [10.446, 0.907, 23.646], [5.194, 4.406, 23.672], [6.164, 7.924, 19.954], [5.152, 2.659, 21.715], [9.127, 1.081, 19.611], [7.482, 7.015, 13.858], [4.97, 9.664, 19.571], [10.646, 2.471, 15.388], [2.434, 2.651, 21.9], [7.288, 7.854, 17.946], [1.318, 7.903, 22.176], [9.155, 9.656, 23.278], [7.66, 0.72, 18.286], [7.678, 6.158, 21.899], [1.319, 4.244, 13.59], [9.13, 4.39, 20.054], [8.009, 7.907, 23.712], [6.564, 4.408, 22.196], [10.404, 9.657, 21.69], [8.92, 1.025, 16.707], [1.156, 0.89, 20.083], [8.66, 9.263, 18.621], [5.279, 10.594, 11.859], [6.627, 6.1, 15.352], [9.228, 3.421, 17.847], [6.764, 3.745, 12.71], [5.22, 8.009, 12.765], [8.613, 6.49, 18.822], [8.315, 7.144, 16.331], [5.228, 5.156, 14.332], [3.836, 0.895, 19.904], [0.93, 5.839, 12.534], [2.578, 7.386, 17.83], [9.409, 2.854, 12.986], [0.239, 1.782, 12.557], [8.762, 3.107, 15.913], [3.397, 1.113, 14.197], [10.315, 10.532, 12.684], [0.858, 6.799, 17.674], [7.586, 2.205, 14.626], [3.553, 7.847, 19.333], [3.878, 4.251, 19.74], [6.708, 2.57, 18.288], [0.29, 0.431, 16.057], [4.448, 9.215, 16.114], [2.29, 0.756, 15.994]]}, "run_times": ["melt and quench of 2 cells with the learned potential PET-MAD, 64 runs (168 atoms): 3,478 to 8,667 s each on 4 vCPUs (AMD EPYC).", "r²SCAN relaxation, 128 runs (168 atoms): 98 to 833 s each on 16 vCPUs (AMD EPYC, Intel Xeon).", "HSE06 single point, 4 runs (168 atoms): 520 to 907 s each on 16 vCPUs (AMD EPYC, Intel Xeon)."]}